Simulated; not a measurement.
{"material": "WSi₂ on F-terminated diamond(001)", "family": "contacts to diamond", "design": {"semiconductor": "diamond", "face": "(001)", "contact": "WSi2", "termination": "F"}, "name": "WSi₂ on F-terminated diamond(001)", "semiconductor": "diamond", "semiconductor_face": "(001)", "contact": "WSi2", "contact_structure": "MoSi₂ type", "contact_space_group": "I4/mmm", "spin": "none, so any magnetic order is left out", "terminating_element": "F", "segregated_element": null, "method": "Periodic cells of alternating semiconductor and contact, each with two interfaces and its own orientation of the contact, which takes the strain. The learned potential PET-MAD chose each cell's endings and arrangement. Our DFT code then relaxed all but the semiconductor's middle in r²SCAN (PAW, 480 eV). A barrier joins r²SCAN's Fermi level to the bulk's HSE06 band edges through the electrostatic potential in that middle, with spin–orbit coupling in the valence edge. It and the interface energy are means of the cell's two interfaces. The interface energy is against the bulk semiconductor and the strained contact, whose strain energy is the learned potential's, at the chemical potentials given, which are in the middle of any range that is left free, and against the pure element for any added atoms. That with no reservoir has each cell at the potentials that favour it least, of those that the two crystals allow. A relaxation has settled once its forces are under 0.12 eV/Å and the next step promises under 0.03 eV, or once they are under 0.35 eV/Å and two steps have gained under 0.03 eV.", "check_against_measurements": {"summary": "This method failed its comparison with measurements on such contacts. Against published hole barriers of 38 contacts on bare or terminated diamond, it was 0.62 eV off (root mean square), and 0.31 eV too high on average. The difference between two contacts or terminations was 0.66 eV off, which ties with the 0.67 eV of predicting none. Compounds and interface energies are unchecked. That comparison came before terminated faces were made to keep their order, and a rerun of most of those cases was no better. The calculated gap is 5.30 eV, against a measured 5.47 (as quoted by Baumann and Nemanich, Journal of Applied Physics 83, 2072, 1998). So these values are this method's, and aren't known to be a real contact's.", "properties": {}}, "notes": ["with one cell, the barrier is that of the arrangement found, and another search could give a different one", "the interface energy includes the added atoms' binding, against their own gas or crystal, so it can be negative", "every interface is clean and at 0 K; the search lets the outer 3 to 4 Å of each crystal mix, which for a reactive metal can take up most or all of the contact, as that may be only 11 Å thick", "the search is short and can miss the lowest arrangement, and the barriers have no image lowering or band bending", "the k-mesh is shifted to leave out the zone's centre, so states at a band's very edge aren't sampled; a negative barrier means that the Fermi level lies in the band, and its size is rough", "VASP supplied the band edges' small steps from the k-mesh to the true extrema, and the spin–orbit shift", "each face has one terminating atom for each of its outer atoms, and the search favoured arrangements that keep that layer on it under the contact"], "electron_barrier_eV": 1.63, "hole_barrier_eV": 3.67, "hse06_band_gap_eV": 5.3, "interface_energy_J_per_m2": -1.51, "interface_energy_with_no_reservoir_J_per_m2": -1.51, "values_are": "means over the cells", "cells_without_a_result": 0, "barrier_standard_error_eV": 0.23, "barrier_standard_error_is": "from the 0.23 eV by which such a contact's cells usually scatter", "chemical_potentials_against_the_elements_eV": {"C": 0.0, "W": -0.47, "Si": -0.23}, "cells": [{"contact_face": "(001)", "contact_strains_percent": [-0.8, -0.8], "area_angstrom2": 50.7, "formula": "C176F16Si40W20", "electron_barrier_eV": 1.63, "hole_barrier_eV": 3.67, "interface_energy_J_per_m2": -1.51, "k_mesh": [4, 4, 1], "largest_force_eV_per_angstrom": 0.092, "relaxation_settled": true, "thickest_mixed_layer_angstrom": 0.0, "contact_atoms": 60, "contact_atoms_over_3.6_angstrom_from_the_semiconductors": 60, "structure_from_the_learned_potential": {"lattice_angstrom": [[5.035, 5.035, 0.0], [-5.035, 5.035, 0.0], [-1.578, -2.547, 41.534]], "species": ["Si", "Si", "Si", "Si", "Si", "W", "W", "W", "W", "W", "Si", "Si", "Si", "Si", "Si", "F", "F", "F", "F", "F", "F", "F", "F", "C", "C", "C", "C", "C", "C", "C", "C", "C", "C", "C", "C", "C", "C", "C", "C", "C", "C", "C", "C", "C", "C", "C", "C", "C", "C", "C", "C", "C", "C", "C", "C", "C", "C", "C", "C", "C", "C", "C", "C", "C", "C", "C", "C", "C", "C", "C", "C", "C", "C", "C", "C", "C", "C", "C", "C", "C", "C", "C", "C", "C", "C", "C", "C", "C", "C", "C", "C", "C", "C", "C", "C", "C", "C", "C", "C", "C", "C", "C", "C", "C", "C", "C", "C", "C", "C", "C", "C", "C", "C", "C", "C", "C", "C", "C", "C", "C", "C", "C", "C", "C", "C", "C", "C", "C", "C", "C", "C", "C", "C", "C", "C", "C", "C", "C", "C", "C", "C", "C", "C", "C", "C", "C", "C", "C", "C", "C", "C", "C", "C", "C", "C", "C", "C", "C", "C", "C", "C", "C", "C", "C", "C", "C", "C", "C", "C", "C", "C", "C", "C", "C", "C", "C", "C", "C", "C", "C", "C", "C", "C", "C", "C", "C", "C", "C", "C", "C", "C", "C", "C", "C", "C", "C", "C", "C", "C", "F", "F", "F", "F", "F", "F", "F", "F", "Si", "Si", "Si", "Si", "Si", "W", "W", "W", "W", "W", "Si", "Si", "Si", "Si", "Si", "Si", "Si", "Si", "Si", "Si", "W", "W", "W", "W", "W", "Si", "Si", "Si", "Si", "Si", "Si", "Si", "Si", "Si", "Si", "W", "W", "W", "W", "W", "Si", "Si", "Si", "Si", "Si"], "cartesian_positions_angstrom": [[0.827, 6.213, -15.771], [-3.198, 4.2, -15.769], [3.85, 5.205, -15.77], [-0.179, 3.19, -15.768], [-2.195, 7.22, -15.766], [-0.177, 8.23, -14.508], [-1.188, 5.209, -14.507], [2.841, 7.22, -14.506], [0.826, 1.178, -14.504], [1.832, 4.201, -14.508], [0.83, 6.216, -13.249], [-3.197, 4.2, -13.245], [3.849, 5.206, -13.246], [-2.189, 7.229, -13.24], [-0.18, 3.196, -13.24], [1.271, 3.76, -10.086], [-3.774, 6.285, -10.088], [-1.266, 3.785, -10.094], [-1.268, 6.299, -10.086], [3.764, 6.307, -10.088], [3.756, 3.779, -10.087], [1.258, 8.804, -10.097], [1.276, 6.29, -10.083], [-0.807, 3.776, -8.815], [0.811, 3.771, -8.81], [-0.817, 8.81, -8.813], [-0.809, 1.256, -8.812], [0.808, 1.26, -8.81], [-0.813, 6.292, -8.81], [0.801, 8.811, -8.816], [0.805, 6.291, -8.807], [1.178, 2.515, -8.014], [3.853, 5.034, -8.016], [-1.176, 2.517, -8.016], [1.178, 5.033, -8.016], [-1.18, 7.552, -8.017], [-1.179, 5.031, -8.015], [-3.863, 5.033, -8.018], [1.175, 7.555, -8.017], [2.518, 2.515, -7.209], [2.515, 5.038, -7.204], [-2.523, 5.037, -7.207], [-2.52, 2.52, -7.206], [0.0, 2.518, -7.031], [0.0, 5.035, -7.032], [-0.004, -0.0, -7.032], [-0.001, 7.552, -7.032], [2.516, 6.297, -6.278], [-2.52, 3.779, -6.278], [2.516, 3.776, -6.283], [-2.52, 6.296, -6.28], [-0.005, 3.777, -6.179], [-0.001, 8.812, -6.182], [-0.002, 1.257, -6.18], [-0.002, 6.294, -6.178], [3.763, 3.776, -5.339], [1.27, 6.297, -5.338], [1.268, 3.776, -5.341], [3.762, 6.296, -5.337], [-1.275, 6.296, -5.337], [-1.274, 3.778, -5.338], [-3.767, 3.778, -5.338], [-3.765, 6.294, -5.34], [1.273, 5.036, -4.45], [3.764, 5.036, -4.45], [-1.269, 7.554, -4.449], [-1.273, 2.52, -4.449], [1.273, 7.554, -4.448], [1.27, 2.517, -4.449], [-1.27, 5.036, -4.449], [-3.766, 5.036, -4.448], [0.0, 0.0, -3.561], [0.0, 2.518, -3.561], [-2.518, 2.518, -3.561], [-2.518, 5.036, -3.561], [2.518, 2.518, -3.561], [2.518, 5.036, -3.561], [0.0, 5.036, -3.561], [0.0, 7.553, -3.561], [0.0, 1.259, -2.67], [0.0, 3.777, -2.67], [-2.518, 3.777, -2.67], [-2.518, 6.294, -2.67], [2.518, 3.777, -2.67], [2.518, 6.294, -2.67], [0.0, 6.294, -2.67], [0.0, 8.812, -2.67], [-3.777, 3.777, -1.78], [1.259, 1.259, -1.78], [-1.259, 1.259, -1.78], [-1.259, 3.777, -1.78], [-1.259, 6.294, -1.78], [3.777, 3.777, -1.78], [1.259, 3.777, -1.78], [1.259, 6.294, -1.78], [-3.777, 5.036, -0.89], [1.259, 2.518, -0.89], [-1.259, 2.518, -0.89], [-1.259, 5.036, -0.89], [-1.259, 7.553, -0.89], [3.777, 5.036, -0.89], [1.259, 5.036, -0.89], [1.259, 7.553, -0.89], [-2.518, 2.518, 0.0], [-2.518, 5.036, 0.0], [0.0, 0.0, 0.0], [0.0, 2.518, 0.0], [0.0, 5.036, 0.0], [0.0, 7.553, 0.0], [2.518, 2.518, 0.0], [2.518, 5.036, 0.0], [-2.518, 3.777, 0.89], [-2.518, 6.294, 0.89], [0.0, 1.259, 0.89], [0.0, 3.777, 0.89], [0.0, 6.294, 0.89], [0.0, 8.812, 0.89], [2.518, 3.777, 0.89], [2.518, 6.294, 0.89], [-1.259, 1.259, 1.78], [-1.259, 3.777, 1.78], [-3.777, 3.777, 1.78], [1.259, 1.259, 1.78], [1.259, 3.777, 1.78], [1.259, 6.294, 1.78], [-1.259, 6.294, 1.78], [3.777, 3.777, 1.78], [-1.259, 2.518, 2.67], [-1.259, 5.036, 2.67], [-3.777, 5.036, 2.67], [1.259, 2.518, 2.67], [1.259, 5.036, 2.67], [1.259, 7.553, 2.67], [-1.259, 7.553, 2.67], [3.777, 5.036, 2.67], [0.0, 0.0, 3.561], [0.0, 2.518, 3.561], [-2.518, 2.518, 3.561], [-2.518, 5.036, 3.561], [2.518, 2.518, 3.561], [2.518, 5.036, 3.561], [0.0, 5.036, 3.561], [0.0, 7.553, 3.561], [0.0, 6.296, 4.442], [-0.001, 1.259, 4.443], [-0.006, 8.81, 4.442], [-0.001, 3.777, 4.441], [2.519, 6.293, 4.45], [-2.519, 6.292, 4.456], [2.511, 3.78, 4.454], [-2.515, 3.776, 4.452], [1.248, 6.299, 5.333], [-1.246, 1.258, 5.334], [1.242, 1.264, 5.335], [-1.244, 6.292, 5.336], [-1.25, 8.81, 5.334], [-1.244, 3.772, 5.337], [1.242, 8.815, 5.329], [1.239, 3.777, 5.337], [3.789, 5.032, 6.223], [1.247, 7.56, 6.223], [1.244, 5.038, 6.222], [-1.245, 5.032, 6.225], [-1.246, 7.552, 6.224], [-3.79, 5.038, 6.222], [-1.244, 2.514, 6.225], [1.242, 2.52, 6.227], [2.518, 7.553, 7.063], [2.516, 5.033, 7.064], [2.516, 2.517, 7.064], [-2.519, 5.033, 7.064], [-0.001, 0.003, 7.166], [0.002, 5.036, 7.166], [-0.002, 2.515, 7.167], [0.0, 7.556, 7.162], [2.519, 3.777, 7.922], [-2.519, 3.776, 7.924], [2.513, 6.294, 7.92], [-2.518, 6.292, 7.92], [-0.003, 3.774, 8.093], [-0.002, 6.298, 8.093], [0.0, 8.813, 8.094], [0.001, 1.259, 8.097], [-1.34, 3.771, 8.906], [1.34, 3.774, 8.902], [1.338, 6.292, 8.909], [3.692, 6.294, 8.902], [3.694, 3.775, 8.907], [-1.344, 6.294, 8.905], [-3.696, 3.772, 8.909], [-3.694, 6.296, 8.909], [3.328, 5.036, 9.707], [1.712, 2.519, 9.706], [1.712, 5.03, 9.702], [-1.71, 2.515, 9.707], [-1.707, 7.552, 9.706], [-1.707, 5.031, 9.702], [-3.326, 5.034, 9.707], [1.71, 7.549, 9.708], [1.236, 5.036, 10.982], [3.801, 5.04, 10.987], [1.237, 2.534, 10.98], [-1.23, 5.024, 10.977], [-1.238, 7.548, 10.979], [-1.25, 2.514, 10.982], [1.253, 7.544, 10.989], [-3.78, 5.038, 10.993], [-0.751, 8.697, 14.082], [0.251, 1.654, 14.081], [2.276, 7.691, 14.086], [-1.755, 5.685, 14.086], [1.266, 4.673, 14.093], [3.276, 5.676, 15.353], [-3.772, 4.671, 15.348], [0.259, 6.686, 15.352], [-0.754, 3.668, 15.353], [2.267, 2.657, 15.353], [0.255, 1.648, 16.609], [-0.749, 8.698, 16.611], [-1.76, 5.679, 16.613], [2.271, 7.693, 16.614], [1.262, 4.669, 16.616], [-3.773, 4.673, 17.917], [0.256, 6.687, 17.922], [-0.751, 3.665, 17.922], [3.278, 5.679, 17.922], [2.27, 2.658, 17.922], [0.254, 1.652, 19.23], [-0.753, 8.702, 19.23], [-1.76, 5.681, 19.23], [2.268, 7.694, 19.23], [1.261, 4.673, 19.23], [-3.773, 4.673, 20.518], [0.256, 6.687, 20.519], [-0.751, 3.666, 20.518], [3.277, 5.68, 20.519], [2.27, 2.659, 20.518], [0.256, 1.652, 21.858], [-0.752, 8.702, 21.858], [-1.759, 5.68, 21.858], [2.27, 7.695, 21.858], [1.262, 4.673, 21.858], [-0.754, 3.667, 23.15], [3.275, 5.681, 23.15], [2.267, 2.66, 23.15], [-3.775, 4.674, 23.15], [0.254, 6.688, 23.15], [0.255, 1.652, 24.452], [-0.751, 8.702, 24.456], [-1.759, 5.681, 24.452], [2.27, 7.695, 24.453], [1.263, 4.674, 24.453]]}, "structure_relaxed_in_r2scan": {"lattice_angstrom": [[5.035, 5.035, 0.0], [-5.035, 5.035, 0.0], [-1.581, -2.545, 41.882]], "species": ["Si", "Si", "Si", "Si", "Si", "W", "W", "W", "W", "W", "Si", "Si", "Si", "Si", "Si", "F", "F", "F", "F", "F", "F", "F", "F", "C", "C", "C", "C", "C", "C", "C", "C", "C", "C", "C", "C", "C", "C", "C", "C", "C", "C", "C", "C", "C", "C", "C", "C", "C", "C", "C", "C", "C", "C", "C", "C", "C", "C", "C", "C", "C", "C", "C", "C", "C", "C", "C", "C", "C", "C", "C", "C", "C", "C", "C", "C", "C", "C", "C", "C", "C", "C", "C", "C", "C", "C", "C", "C", "C", "C", "C", "C", "C", "C", "C", "C", "C", "C", "C", "C", "C", "C", "C", "C", "C", "C", "C", "C", "C", "C", "C", "C", "C", "C", "C", "C", "C", "C", "C", "C", "C", "C", "C", "C", "C", "C", "C", "C", "C", "C", "C", "C", "C", "C", "C", "C", "C", "C", "C", "C", "C", "C", "C", "C", "C", "C", "C", "C", "C", "C", "C", "C", "C", "C", "C", "C", "C", "C", "C", "C", "C", "C", "C", "C", "C", "C", "C", "C", "C", "C", "C", "C", "C", "C", "C", "C", "C", "C", "C", "C", "C", "C", "C", "C", "C", "C", "C", "C", "C", "C", "C", "C", "C", "C", "C", "C", "C", "C", "C", "C", "F", "F", "F", "F", "F", "F", "F", "F", "Si", "Si", "Si", "Si", "Si", "W", "W", "W", "W", "W", "Si", "Si", "Si", "Si", "Si", "Si", "Si", "Si", "Si", "Si", "W", "W", "W", "W", "W", "Si", "Si", "Si", "Si", "Si", "Si", "Si", "Si", "Si", "Si", "W", "W", "W", "W", "W", "Si", "Si", "Si", "Si", "Si"], "cartesian_positions_angstrom": [[0.829, 6.212, -15.998], [-3.199, 4.197, -15.996], [3.85, 5.204, -15.996], [-0.179, 3.19, -15.996], [-2.193, 7.219, -15.995], [-0.178, 8.226, -14.712], [-1.185, 5.205, -14.712], [2.843, 7.218, -14.712], [0.829, 1.176, -14.713], [1.835, 4.197, -14.712], [0.827, 6.212, -13.486], [-3.197, 4.199, -13.482], [3.85, 5.203, -13.481], [-2.194, 7.22, -13.475], [-0.178, 3.188, -13.48], [1.265, 3.775, -10.096], [-3.774, 6.296, -10.097], [-1.26, 3.778, -10.094], [-1.256, 6.292, -10.096], [3.777, 6.296, -10.095], [3.774, 3.777, -10.095], [1.263, 8.812, -10.094], [1.267, 6.294, -10.092], [-0.808, 3.776, -8.824], [0.813, 3.777, -8.826], [-0.808, 8.812, -8.825], [-0.808, 1.259, -8.825], [0.813, 1.259, -8.826], [-0.808, 6.295, -8.825], [0.813, 8.812, -8.823], [0.814, 6.294, -8.823], [1.182, 2.518, -8.021], [3.857, 5.035, -8.021], [-1.18, 2.517, -8.021], [1.183, 5.035, -8.02], [-1.18, 7.554, -8.021], [-1.178, 5.036, -8.021], [-3.852, 5.036, -8.02], [1.182, 7.553, -8.019], [2.519, 2.517, -7.208], [2.52, 5.036, -7.209], [-2.515, 5.035, -7.208], [-2.516, 2.517, -7.208], [0.001, 2.518, -7.035], [0.002, 5.035, -7.035], [0.002, -0.0, -7.036], [0.001, 7.554, -7.035], [2.52, 6.294, -6.282], [-2.516, 3.776, -6.283], [2.52, 3.777, -6.284], [-2.516, 6.294, -6.283], [0.002, 3.776, -6.18], [0.002, 8.812, -6.181], [0.002, 1.259, -6.181], [0.003, 6.294, -6.181], [3.766, 3.776, -5.341], [1.274, 6.294, -5.34], [1.275, 3.777, -5.34], [3.766, 6.294, -5.341], [-1.269, 6.294, -5.341], [-1.27, 3.776, -5.341], [-3.761, 3.776, -5.34], [-3.762, 6.294, -5.34], [1.272, 5.036, -4.451], [3.764, 5.035, -4.451], [-1.272, 7.553, -4.451], [-1.272, 2.518, -4.451], [1.272, 7.553, -4.45], [1.272, 2.518, -4.451], [-1.272, 5.035, -4.451], [-3.764, 5.035, -4.451], [0.0, 0.0, -3.561], [0.0, 2.518, -3.561], [-2.518, 2.518, -3.561], [-2.518, 5.036, -3.561], [2.518, 2.518, -3.561], [2.518, 5.036, -3.561], [0.0, 5.036, -3.561], [0.0, 7.553, -3.561], [0.0, 1.259, -2.67], [0.0, 3.777, -2.67], [-2.518, 3.777, -2.67], [-2.518, 6.294, -2.67], [2.518, 3.777, -2.67], [2.518, 6.294, -2.67], [0.0, 6.294, -2.67], [0.0, 8.812, -2.67], [-3.777, 3.777, -1.78], [1.259, 1.259, -1.78], [-1.259, 1.259, -1.78], [-1.259, 3.777, -1.78], [-1.259, 6.294, -1.78], [3.777, 3.777, -1.78], [1.259, 3.777, -1.78], [1.259, 6.294, -1.78], [-3.777, 5.036, -0.89], [1.259, 2.518, -0.89], [-1.259, 2.518, -0.89], [-1.259, 5.036, -0.89], [-1.259, 7.553, -0.89], [3.777, 5.036, -0.89], [1.259, 5.036, -0.89], [1.259, 7.553, -0.89], [-2.518, 2.518, 0.0], [-2.518, 5.036, 0.0], [0.0, 0.0, 0.0], [0.0, 2.518, 0.0], [0.0, 5.036, 0.0], [0.0, 7.553, 0.0], [2.518, 2.518, 0.0], [2.518, 5.036, 0.0], [-2.518, 3.777, 0.89], [-2.518, 6.294, 0.89], [0.0, 1.259, 0.89], [0.0, 3.777, 0.89], [0.0, 6.294, 0.89], [0.0, 8.812, 0.89], [2.518, 3.777, 0.89], [2.518, 6.294, 0.89], [-1.259, 1.259, 1.78], [-1.259, 3.777, 1.78], [-3.777, 3.777, 1.78], [1.259, 1.259, 1.78], [1.259, 3.777, 1.78], [1.259, 6.294, 1.78], [-1.259, 6.294, 1.78], [3.777, 3.777, 1.78], [-1.259, 2.518, 2.67], [-1.259, 5.036, 2.67], [-3.777, 5.036, 2.67], [1.259, 2.518, 2.67], [1.259, 5.036, 2.67], [1.259, 7.553, 2.67], [-1.259, 7.553, 2.67], [3.777, 5.036, 2.67], [0.0, 0.0, 3.561], [0.0, 2.518, 3.561], [-2.518, 2.518, 3.561], [-2.518, 5.036, 3.561], [2.518, 2.518, 3.561], [2.518, 5.036, 3.561], [0.0, 5.036, 3.561], [0.0, 7.553, 3.561], [-0.0, 6.294, 4.445], [0.001, 1.259, 4.445], [0.002, 8.812, 4.445], [0.001, 3.777, 4.445], [2.517, 6.294, 4.454], [-2.518, 6.294, 4.455], [2.52, 3.777, 4.455], [-2.516, 3.776, 4.455], [1.245, 6.294, 5.34], [-1.245, 1.259, 5.339], [1.245, 1.258, 5.34], [-1.245, 6.296, 5.34], [-1.243, 8.812, 5.341], [-1.244, 3.777, 5.34], [1.246, 8.811, 5.341], [1.247, 3.776, 5.34], [3.792, 5.036, 6.23], [1.244, 7.552, 6.23], [1.245, 5.035, 6.23], [-1.246, 5.037, 6.229], [-1.244, 7.554, 6.231], [-3.791, 5.035, 6.23], [-1.245, 2.518, 6.229], [1.246, 2.517, 6.23], [2.518, 7.554, 7.069], [2.519, 5.036, 7.068], [2.518, 2.518, 7.07], [-2.518, 5.036, 7.07], [0.001, -0.0, 7.174], [-0.0, 5.036, 7.172], [0.0, 2.518, 7.172], [0.0, 7.553, 7.174], [2.52, 3.778, 7.924], [-2.518, 3.777, 7.924], [2.518, 6.295, 7.923], [-2.517, 6.295, 7.925], [0.0, 3.777, 8.098], [0.0, 6.294, 8.098], [0.0, 8.812, 8.1], [0.001, 1.26, 8.099], [-1.337, 3.778, 8.91], [1.338, 3.777, 8.909], [1.338, 6.296, 8.91], [3.698, 6.296, 8.91], [3.699, 3.778, 8.912], [-1.337, 6.296, 8.911], [-3.698, 3.776, 8.912], [-3.698, 6.294, 8.912], [3.328, 5.037, 9.716], [1.709, 2.518, 9.714], [1.708, 5.037, 9.712], [-1.709, 2.519, 9.715], [-1.706, 7.554, 9.717], [-1.706, 5.037, 9.714], [-3.328, 5.035, 9.718], [1.705, 7.554, 9.717], [1.252, 5.038, 10.981], [3.783, 5.04, 10.986], [1.258, 2.518, 10.984], [-1.25, 5.035, 10.982], [-1.253, 7.553, 10.987], [-1.256, 2.518, 10.984], [1.25, 7.554, 10.986], [-3.781, 5.035, 10.988], [-0.749, 8.702, 14.248], [0.253, 1.65, 14.244], [2.271, 7.694, 14.252], [-1.76, 5.685, 14.253], [1.262, 4.67, 14.257], [3.277, 5.679, 15.479], [-3.773, 4.674, 15.48], [0.256, 6.688, 15.478], [-0.752, 3.666, 15.478], [2.269, 2.659, 15.479], [0.255, 1.652, 16.761], [-0.752, 8.702, 16.762], [-1.759, 5.681, 16.763], [2.269, 7.695, 16.763], [1.262, 4.673, 16.764], [-3.773, 4.674, 18.066], [0.255, 6.688, 18.066], [-0.752, 3.666, 18.066], [3.277, 5.68, 18.066], [2.269, 2.659, 18.066], [0.255, 1.652, 19.364], [-0.752, 8.702, 19.364], [-1.759, 5.68, 19.364], [2.269, 7.695, 19.364], [1.262, 4.674, 19.364], [-3.773, 4.673, 20.65], [0.255, 6.688, 20.65], [-0.752, 3.666, 20.65], [3.276, 5.681, 20.65], [2.269, 2.659, 20.65], [0.255, 1.652, 21.996], [-0.752, 8.702, 21.996], [-1.759, 5.68, 21.996], [2.269, 7.695, 21.996], [1.262, 4.674, 21.996], [-0.752, 3.666, 23.282], [3.276, 5.681, 23.282], [2.269, 2.659, 23.282], [-3.773, 4.673, 23.282], [0.255, 6.688, 23.282], [0.255, 1.652, 24.579], [-0.752, 8.702, 24.58], [-1.759, 5.681, 24.579], [2.269, 7.695, 24.579], [1.262, 4.674, 24.579]]}}], "run_times": ["structure search with the learned potential PET-MAD (252 atoms): 1,705 s on 16 vCPUs (AMD EPYC).", "r²SCAN relaxation in our DFT code (252 atoms): 355 s on 16 vCPUs (AMD EPYC).", "r²SCAN single point in our DFT code (252 atoms): 582 s on 16 vCPUs (AMD EPYC)."]}